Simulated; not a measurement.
{"formula": "AgBr", "space_group": "Fm-3m", "property": "relaxed structure and ground state", "method": {"name": "rVV10", "program": "VASP 6.6.1", "in_general": "The crystal is relaxed with density functional theory in VASP, a plane-wave PAW code, using rVV10, a nonlocal van der Waals functional, with spin. DFT starts from a learned potential's guess (PET-MAD or PET-OMat) where that lies near the starting structure, and from the starting structure too where the guess goes far. A few collinear magnetic orders are tried wherever a moment survives, and the relaxation keeps the starting symmetry unless such an order lowers it. All this is at 0 K, for perfectly ordered crystals, without zero-point energy, spin–orbit coupling or a Hubbard U. VASP gives the energies, forces and stresses, and our own optimiser moves the atoms and the cell, with the stress corrected for the finite cutoff."}, "values": {"volume_Å3_per_atom": 24.93, "density_g_per_cm3": 6.25, "formation_energy_eV_per_atom": -0.336, "band_gap_eV": 0.48, "least_direct_gap_eV": 2.21, "magnetic_order": "none"}, "structure": {"cell": {"a": 5.843}, "sites": [["Ag", "4a", 0, 0, 0], ["Br", "4b", 0.5, 0.5, 0.5]], "relaxed_in": "rVV10", "starting_structure": "a measured one from the Crystallography Open Database", "before_relaxation": {"space_group": "Fm-3m", "cell": {"a": 5.772}, "sites": [["Ag", "4a", 0, 0, 0], ["Br", "4b", 0.5, 0.5, 0.5]]}}, "measured": ["Measured at an unlisted temperature: a = 5.772 Å (Hull and Keen, Physical Review B, 1999; COD 9011682). The relaxed volume is 3.7% larger."], "notes_on_the_results": {"notes": ["Relaxed AgBr: space group Fm-3m, 2 atoms in the primitive cell, 24.93 Å³ per atom, 6.25 g/cm³", "Neighbours: Ag has 6 Br at 2.92 Å [AgBr₆ octahedron]. Br has 6 Ag at 2.92 Å.", "Formation energy: −0.336 eV per atom, from fcc Ag (space group Fm-3m) and solid Br₂ (space group Cmce).", "Magnetism: no moments. No lower state came from starting with parallel or opposed spins.", "Band gap (rVV10): 0.48 eV, indirect, from L to Γ. The least direct gap is 2.21 eV, at Γ."]}, "run_times": {"this_calculation": ["VASP, rVV10 single point, 5 runs: from 10 s (2 atoms, 6×6×6 k-mesh, light settings) to 30 s (4 atoms, 108 k-points, spin-polarised, light settings) on 16 vCPUs (AMD EPYC), summing to 80 s.", "The learned potential PET-OMat, finite-difference Hessian to precondition DFT's relaxation (2 atoms): 12 s on 4 vCPUs (AMD EPYC).", "VASP, rVV10 relaxation (2 atoms, 6×6×6 k-mesh, 2 steps): 19 s on 16 vCPUs (AMD EPYC).", "VASP, rVV10 single point with band energies (2 atoms, 7×7×7 k-mesh, bands at 109 k-points): 32 s on 16 vCPUs (AMD EPYC).", "Together these used 36 vCPU-minutes."]}}